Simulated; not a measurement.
{"formula": "Ca2ScMoO6", "space_group": "P2_1/c", "property": "effective masses", "method": {"name": "r²SCAN+U without spin–orbit coupling or phonons, as the bare bands' conductivity masses, averaged over each edge's carriers at 300 K", "program": "The DFT code and BoltzTraP2 26.3.1", "known_error": "We have no test on magnets, whose masses depend strongly on the functional and the U."}, "notes": ["A carrier's mass is the harmonic mean over directions.", "The distance to the next band is the least at one k-point, among the states within 0.1 eV of the edge.", "A density-of-states mass is that of one band with both spins which would hold as many carriers.", "The moments are held in their order, which a real crystal may have lost at 300 K. Another order, even of nearly the same energy, can halve or double a heavy mass.", "These masses can depend strongly on the U, and with the same U two codes differed by a quarter in one of our tests. Real carriers in such a crystal may hop as small polarons, which are left out.", "Coordinates of k are in the reciprocal axes of the conventional cell.", "The remaining notes are on the crystal's structure and ground state.", "The gap in r²SCAN+U may be too narrow, but a U on Mo or W can also open a gap in a crystal that is really a metal.", "r²SCAN+U can choose the wrong magnetic order, or give one to a crystal that really has none.", "A U can give moments to a compound with one d electron that really has none, as it does the metal SrVO₃, and VO₂, whose ions really pair."], "caution": "The crystal's structure or ground state is in some doubt; see the notes after the results.", "structure": {"cell": {"a": 5.444, "b": 5.632, "c": 9.607, "beta": 125.09}, "sites": [["Ca", "4e", 0.2431, 0.0535, 0.7518], ["Sc", "2a", 0, 0, 0], ["Mo", "2d", 0.5, 0, 0.5], ["O", "4e", 0.1685, 0.1877, 0.455], ["O", "4e", 0.2554, 0.7047, 0.4485], ["O", "4e", 0.3497, 0.0333, 0.2554]], "relaxed_in": "r²SCAN+U (U = 2.7 eV on Mo)", "starting_structure": "a calculated one from the Alexandria database"}, "values": {"electron_mass_mₑ": 1.1, "electron_masses_by_direction_mₑ": {"along b": 0.7, "along a": 0.86, "normal to the ab plane": 7.9}, "electron_density_of_states_mass_mₑ": 0.96, "effective_density_of_conduction_states_at_300_K_per_cm3": 2.4e+19, "conduction_bottom_at": "Γ", "distance_to_the_next_conduction_band_of_its_spin_eV": 0.0, "distance_to_the_conduction_bottom_of_the_other_spin_eV": 0.53, "hole_mass_mₑ": 2.7, "hole_masses_by_direction_mₑ": {"at 9° from the normal to the ab plane": 1.9, "along b": 2.4, "at 9° from a": 6.3}, "hole_density_of_states_mass_mₑ": 2.0, "effective_density_of_valence_states_at_300_K_per_cm3": 7e+19, "valence_top_at": "zone-boundary point k = (0.5, 0, −1)", "distance_to_the_next_valence_band_of_its_spin_eV": 0.15, "distance_to_the_valence_top_of_the_other_spin_eV": 1.98}, "ground_state": {"method": "r²SCAN+U", "program": "dft", "energy_above_hull_meV_per_atom": 0, "magnetic_order": "ferromagnetic", "kind_of_order_is_decided_in_this_method": false}, "notes_on_the_results": {"notes": ["The remaining notes are on the crystal's structure and ground state.", "The magnetic order is undecided, since the lowest states are too close to rank with confidence.", "The gap depends on the order: in r²SCAN+U and on the same k-points, another state, with opposed spins and no net moment, has a gap that is 0.37 eV wider."]}, "run_times": {"this_property": ["r²SCAN+U single point with band energies, 5 runs (20 atoms, 160 k-points, spin-polarised): from 31 s (bands at 67 k-points) to 89 s (bands at 288 k-points) on 16 vCPUs (AMD EPYC), summing to 5.2 min.", "BoltzTraP2, band interpolation and Boltzmann transport (20 atoms, 5 bands, 575 irreducible k-points): 5 s on 4 vCPUs (AMD EPYC).", "Together these used 83 vCPU-minutes."]}}